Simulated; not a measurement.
{"formula": "YNi2Si2", "space_group": "I4/mmm", "property": "surface energy and work function", "of": {"face": "(0 0 1)", "terminations": ["Si, with 2 Ni at 1.16 Å beneath it as cut", "Y, with Si at 1.22 Å beneath it as cut"]}, "method": {"name": "r²SCAN on a slab", "program": "dft", "known_error": "In our r²SCAN tests, work functions were 0.2 eV too low on average and up to 0.7 (37 faces of 16 crystals), and five elements' mean surface energies within 21% of measurement; compounds' are untested."}, "notes": ["The slab has no spin, so any moment that Ni would take up at the face is left out.", "The surface stress is rough: in our test on one face of a metal, it went from 0.8 to 1.9 N/m with the mesh and the thickness.", "The cut breaks 25.7 Y–Ni (3.09 Å), 25.7 Y–Si (3.04 Å) and 6.4 Si–Si (2.43 Å) bonds per nm², for the two new faces together.", "The slab's two sides differ, so its energy and stress are their means, and any pair of numbers is in the order of the terminations.", "The slab is bare and stoichiometric. A learned potential (PET-OMat) chose its cut and starting positions, from which r²SCAN relaxed it, with its middle held. A reconstruction may have been missed, and no other thickness was tried."], "values": {"mean_surface_energy_J_per_m2": 1.89, "work_function_eV": [4.64, 3.01], "mean_tensile_surface_stress_averaged_over_directions_N_per_m": 0.4, "outer_atoms_move_out_from_slab_middle_A": [{"Si": -0.15}, {"Y": -0.26}]}, "structure": {"cell": {"a": 3.946, "c": 9.499}, "sites": [["Y", "2a", 0, 0, 0], ["Ni", "4d", 0, 0.5, 0.25], ["Si", "4e", 0, 0, 0.3719]], "relaxed_in": "r²SCAN", "starting_structure": "a measured one from the Crystallography Open Database", "slab": {"atoms": 15, "thickness_A": 14.2, "surface_cell": {"a": 3.95, "b": 3.95, "gamma": 90.0}}}, "ground_state": {"method": "r²SCAN", "program": "dft", "energy_above_hull_meV_per_atom": 0, "magnetic_order": "none"}, "run_times": {"this_property": ["The learned potential PET-OMat, first guess at the structure, which DFT may not use (5 atoms): 10 s on 4 vCPUs (Intel Xeon).", "The learned potential PET-OMat, screening and relaxations of candidate slabs, 3 runs (at most 112 atoms): from 29 s (1 face) to 2.1 min (13 faces) on 16 vCPUs (AMD EPYC), summing to 3.2 min.", "r²SCAN relaxation in a fixed cell, 2 runs (cell with vacuum): 22 s (15 atoms, 100 k-points, 5 steps) and 3.0 min (30 atoms, 50 k-points, 4 steps) on 4 vCPUs.", "r²SCAN relaxation in a fixed cell, 2 runs (cell with vacuum): 34 s (20 atoms, 100 k-points, 4 steps) and 52 s (40 atoms, 40 k-points, 5 steps) on 16 vCPUs (AMD EPYC).", "r²SCAN single point, 5 runs: from 9 s (5 atoms, 14×14×14 k-mesh) to 3.1 min (30 atoms, 98 k-points, cell with vacuum) on 4 vCPUs, summing to 6.5 min.", "r²SCAN single point, 3 runs: from 28 s (10 atoms, 1,512 k-points) to 56 s (40 atoms, 84 k-points, cell with vacuum) on 16 vCPUs (AMD EPYC), summing to 2.2 min.", "Together these used 2.5 vCPU-hours.", "These runs were for 4 cuts of its faces together."]}}